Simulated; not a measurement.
{"formula": "Eu3Sb4S9", "space_group": "Pnma", "property": "a calculation that gave no result", "of": "relaxed structure and ground state", "method": {"name": "LAK", "program": "VASP 6.6.1", "in_general": "The crystal is relaxed with density functional theory in VASP, a plane-wave PAW code, using LAK, a meta-GGA functional, with spin. DFT starts from a learned potential's guess (PET-MAD or PET-OMat) where that lies near the starting structure, and from the starting structure too where the guess goes far. A few collinear magnetic orders are tried wherever a moment survives, and the relaxation keeps the starting symmetry unless such an order lowers it. All this is at 0 K, for perfectly ordered crystals, without zero-point energy, spin–orbit coupling, a Hubbard U or long-range dispersion forces. VASP gives the energies, forces and stresses, and our own optimiser moves the atoms and the cell, with the stress corrected for the finite cutoff."}, "notes": ["Its times may leave out other runs that it had begun."], "structure": {"relaxed_in": null, "starting_structure": "a measured one from the Crystallography Open Database", "before_relaxation": {"space_group": "Pnma", "cell": {"a": 16.495, "b": 4.031, "c": 23.843}, "sites": [["Eu", "4c", 0.057, 0.25, 0.2335], ["Eu", "4c", 0.1222, 0.25, 0.0543], ["Eu", "4c", 0.3259, 0.25, 0.1731], ["Sb", "4c", 0.0879, 0.25, 0.8936], ["Sb", "4c", 0.1681, 0.25, 0.5052], ["Sb", "4c", 0.2542, 0.25, 0.8208], ["Sb", "4c", 0.4714, 0.25, 0.894], ["S", "4c", 0.0394, 0.25, 0.6956], ["S", "4c", 0.1372, 0.25, 0.3486], ["S", "4c", 0.2498, 0.25, 0.59], ["S", "4c", 0.2533, 0.25, 0.9647], ["S", "4c", 0.2971, 0.25, 0.7237], ["S", "4c", 0.3653, 0.25, 0.3006], ["S", "4c", 0.4369, 0.25, 0.0672], ["S", "4c", 0.4384, 0.25, 0.4635], ["S", "4c", 0.4481, 0.25, 0.6381]]}}, "notes_on_the_results": {"notes": ["It was stopped before it finished."]}, "run_times": {"this_calculation": ["The learned potential PET-OMat, first guess at the structure, which DFT may not use (64 atoms): 12 s on 4 vCPUs (AMD EPYC).", "VASP, LAK single point, unfinished, 2 runs (64 atoms, 6 k-points, spin-polarised, light settings): 6.0 h each on 16 vCPUs.", "Together these used 192 vCPU-hours."]}}